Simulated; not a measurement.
{"formula": "K3NaV2Cl9", "space_group": "C2/m", "property": "orbital make-up of the electronic states", "method": {"name": "r²SCAN+U+rVV10 (U = 1 eV on V), with Löwdin's projections of the states", "program": "our DFT code", "known_error": "In our tests on eleven compounds of Cr to Ni, VASP's U, which acts on other orbitals than our DFT code's, gave the d states 1 to 9 points more of the valence edge, in one made the lowest empty state another band's, and moved the d states' centre up by up to 0.4 eV and the anion's p down by up to 0.6 in the five where those were compared, while another choice of orbitals often changes a share by 10 to 60% of itself."}, "notes": ["Our DFT code projects the states on free atoms' orbitals, made orthogonal by Löwdin's method, and our own script averages over energy, so counts and shares are approximate.", "A shell's centre is the mean energy of the middle 80% of its filled states, over all its element's atoms, and its marks are the means around their 10% and 90% points. Its count includes its share of the bonds, so a formally empty shell has one too.", "Energies are from the valence-band top, and states are counted down to −17 eV. A shell may have gaps between its marks, so its centre is a mean and needn't be a level. Weight in a distant band can pull a mark far out, and the centre too.", "The U lowers the filled states of the shell that it acts on and raises the empty ones, so these figures depend on its size.", "The shares of the highest filled and the lowest empty state are means over any states that are degenerate with them. Those within 0.3 eV can differ, since a flatter band nearby can outweigh that state.", "The rest of the states lies in shells that aren't named, such as most elements' outer s, or in no orbital, as between the atoms. Most metals' empty p shells aren't projected on, so their neighbours' counts and shares take in part of that weight.", "The remaining notes are on the crystal's structure and ground state.", "In our tests on five chlorides and bromides, the gap in r²SCAN with a U was up to 1.5 eV too narrow.", "r²SCAN+U+rVV10 can choose the wrong magnetic order, or give one to a crystal that really has none.", "With a U, an order of the d orbitals can distort a crystal far more than it really does."], "caution": "The crystal's structure or ground state is in some doubt; see the notes after the results.", "values": {"filled_shells": {"K 3p": {"electrons_per_atom": 6.0, "centre_eV": -13.39, "lower_mark_eV": -13.4, "upper_mark_eV": -13.3}, "V 3d": {"electrons_per_atom": 3.5, "centre_eV": -1.97, "lower_mark_eV": -5.1, "upper_mark_eV": -0.2}, "Cl 3p": {"electrons_per_atom": 5.6, "centre_eV": -3.26, "lower_mark_eV": -4.7, "upper_mark_eV": -2.0}}, "shares_within_0.3_eV_of_the_valence_band_top_percent": {"V 3d": 84, "Cl 3p": 14, "the rest": 2}, "shares_within_0.3_eV_of_the_conduction_band_bottom_percent": {"V 3d": 83, "Cl 3p": 16, "the rest": 2}, "shares_of_the_highest_filled_state_percent": {"V 3d": 83, "Cl 3p": 16, "the rest": 1}, "shares_of_the_lowest_empty_state_percent": {"V 3d": 84, "Cl 3p": 14, "the rest": 2}}, "structure": {"cell": {"a": 12.105, "b": 7.058, "c": 8.674, "beta": 90.51}, "sites": [["K", "2a", 0, 0, 0], ["K", "4i", 0.3318, 0, 0.3489], ["Na", "2c", 0, 0, 0.5], ["V", "4i", 0.3351, 0, 0.837], ["Cl", "2b", 0, 0.5, 0], ["Cl", "4e", 0.25, 0.25, 0], ["Cl", "4i", 0.1735, 0, 0.6821], ["Cl", "8j", 0.0861, 0.2591, 0.3194]], "relaxed_in": "r²SCAN+U+rVV10 (U = 1 eV on V)", "starting_structure": "a calculated one from the Alexandria database"}, "ground_state": {"method": "r²SCAN+U+rVV10", "program": "our DFT code", "energy_above_hull_meV_per_atom": 40, "magnetic_order": "antiferromagnetic", "kind_of_order_is_decided_in_this_method": false}, "notes_on_the_results": {"notes": ["The highest energy at which K 3p holds most of the states is −13.29 eV, and the next band begins 7.20 eV above that.", "The remaining notes are on the crystal's structure and ground state.", "The crystal's relaxation began in space group P-3m1 with 15 atoms in the primitive cell, and didn't keep that symmetry.", "The magnetic order is undecided, since a last start reached a state below the one that is given, and no other orders were tried there.", "Relaxed from bonds that are long and short in turn from ion to ion, which the starting structure's symmetry forbids, the crystal reaches a state with parallel spins that lies 41 meV per V below the state that is given. That shifts atoms by up to 0.54 Å, and the gain includes any tilts or other moves that come with it. So it would distort, and the values are the undistorted crystal's.", "The electrons with a U may settle in several states, and this is the lowest that a search found in this cell."]}, "run_times": {"this_property": ["Our DFT code, r²SCAN+U+rVV10 single point with density of states (30 atoms, 5×5×5 k-mesh, 9×9×9 k-mesh for the density of states, spin-polarised): 6.8 min on 16 vCPUs (Intel Xeon)."]}}